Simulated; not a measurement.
{"material": "β-Al₁.₂₅In₀.₂₅Ga₀.₅O₃/β-Al₁.₅In₀.₂₅Ga₀.₂₅O₃ on β-Ga₂O₃(010)", "family": "junctions of β-Ga₂O₃'s alloys", "design": {"substrate": "beta-Ga2O3", "face": "010", "first": "beta-Al1.25In0.25Ga0.5O3", "second": "beta-Al1.5In0.25Ga0.25O3"}, "junction": "β-Al₁.₂₅In₀.₂₅Ga₀.₅O₃/β-Al₁.₅In₀.₂₅Ga₀.₂₅O₃ on β-Ga₂O₃(010)", "structure": "β-gallia", "substrate": "β-Ga₂O₃", "face": "(010)", "method": {"program": "dft", "version": "0.2.0 for most permittivities and relaxations of superlattices", "settings": "PAW at 520 eV. Each layer is relaxed in r²SCAN as a strained bulk crystal. Its band edges are those of a dielectric-dependent hybrid, which is PBE0 with its share of exact exchange set once to the inverse of the layer's electronic permittivity in r²SCAN. r²SCAN adds the shifts from a finer k-mesh and from spin–orbit coupling. The potentials at the atoms of an r²SCAN superlattice line up the two layers, whose middles are held while the interfaces relax, and the barriers are the mean of its two interfaces'."}, "check_against_measurements": {"summary": "The barrier for electrons was compared with 10 measured junctions of β-(Al,Ga)₂O₃ on β-Ga₂O₃ (Bhuiyan et al., 2020, 2021 and 2023; Wakabayashi et al., 2018), each a valence offset from photoemission plus measured gaps, with up to 52% Al, which was rounded to eighths. Its mean error was 0.07 eV in a value and 0.12 eV in a change between two junctions, but nine of the ten come from one laboratory and are uncertain by 0.15 to 0.2 eV, and four are on (100), which isn't offered here since its calculated value depends by up to 0.2 eV on where the alloy's cell is cut. The barrier for holes, on which the type of alignment rests, failed its check, and the face's effect, alloys with In or more Al, other substrates and the gaps are unchecked.", "properties": {"barrier for electrons": {"bar": "met", "least_change_taken_as_resolved": "0.2 eV"}}, "failed": {"barrier for holes": "an error in a change of 0.133 eV, against a bar of 0.06 and 0.125 for predicting no change"}}, "warnings": "An alloy is one small ordered cell, the interfaces are undoped, and the atoms don't vibrate. Whether a layer could be grown, or would relax its strain, separate or take another structure, is untested.", "definitions": "The barrier for electrons is the second layer's conduction edge less the first's, and that for holes is the first's valence edge less the second's. Of the four methods, the last is the result, and the only one that the check against measurements speaks of. The substrate only sets the lattice in the plane. Strain is positive under tension, against a lattice that in an alloy is interpolated linearly between calculated ones.", "barriers_from_the_first_layer_into_the_second_eV": {"r²SCAN": {"electrons": 0.192, "holes": -0.02}, "HSE06": {"electrons": 0.175, "holes": -0.015}, "dielectric-dependent hybrid": {"electrons": 0.21, "holes": 0.047}, "that hybrid with spin–orbit coupling": {"electrons": 0.21, "holes": 0.047}}, "calculated_alignment": "between straddling and staggered, as one barrier is under 0.1 eV", "layers": [{"material": "β-Al₁.₂₅In₀.₂₅Ga₀.₅O₃", "is_an_ordered_model_of_an_alloy": true, "strains_along_the_cell_vectors_in_the_plane_percent": [1.15, 0.8], "principal_strains_in_the_plane_percent": [0.55, 1.26], "strain_along_the_growth_percent": -0.57, "mean_bonds_A": {"In–O": 2.133, "Al–O": 1.956, "Al–O in tetrahedra": 1.788, "Ga–O in tetrahedra": 1.842}, "electronic_permittivity_r2scan": 3.31, "share_of_exact_exchange": 0.302, "orbitals_of_the_edges_r2scan": {"valence": {"O 2p": 0.978, "Al 3p": 0.013}, "conduction": {"O 2s": 0.274, "O 2p": 0.115, "In 5s": 0.183, "In 5p": 0.007, "Al 3s": 0.153, "Al 3p": 0.016, "Ga 4s": 0.248}}, "gap_eV": {"r²SCAN": 3.557, "HSE06": 4.651, "dielectric-dependent hybrid": 5.918, "that hybrid with spin–orbit coupling": 5.919}, "structure_before_relaxing_A": {"symbols": ["O", "O", "O", "O", "O", "O", "O", "O", "O", "O", "O", "O", "In", "Al", "Al", "Al", "Al", "Al", "Ga", "Ga"], "cell": [[5.809, 0.0, 0.0], [-2.925066, 11.899769, 0.0], [0.0, 0.0, 2.988865]], "positions": [[0.156354, 1.963462, 0.0], [2.764431, 2.05866, 0.0], [0.04208, 5.902285, 0.0], [2.841854, 5.997484, 0.0], [0.119503, 9.841109, 0.0], [2.72758, 9.936307, 0.0], [4.304387, 0.047599, 1.494432], [1.582036, 3.891225, 1.494432], [4.190113, 3.986423, 1.494432], [-1.306179, 7.913346, 1.494432], [1.301898, 8.008545, 1.494432], [-1.420453, 11.85217, 1.494432], [2.990452, 4.045922, 0.0], [-0.106518, 7.853848, 0.0], [1.356015, 1.903963, 1.494432], [1.527919, 9.995806, 1.494432], [4.354899, 1.070979, 0.0], [-1.470965, 10.82879, 0.0], [-0.008432, 4.878905, 1.494432], [2.892366, 7.020864, 1.494432]]}, "structure_after_relaxing_A": {"symbols": ["O", "O", "O", "O", "O", "O", "O", "O", "O", "O", "O", "O", "In", "Al", "Al", "Al", "Al", "Al", "Ga", "Ga"], "cell": [[5.809, 0.0, 0.0], [-2.925066, 11.899769, 0.0], [0.0, 0.0, 2.987773]], "positions": [[0.133352, 1.700759, 0.0], [2.716427, 1.838043, 0.0], [0.10988, 6.065597, -0.0], [2.877985, 6.17653, -0.0], [0.094466, 9.885419, 0.0], [2.68972, 10.014821, 0.0], [4.275379, 0.016334, 1.493887], [1.431247, 3.733743, 1.493887], [4.381359, 3.947038, 1.493887], [-1.205162, 7.995172, 1.493887], [1.296515, 8.153105, 1.493887], [-1.458646, 11.726856, 1.493887], [2.957136, 4.036182, 0.0], [-0.040671, 7.960462, -0.0], [1.29331, 1.702451, 1.493887], [1.490793, 10.069649, 1.493887], [4.317387, 0.966297, 0.0], [-1.501552, 10.782545, 0.0], [0.045787, 4.989192, 1.493887], [2.934628, 7.237497, 1.493887]]}}, {"material": "β-Al₁.₅In₀.₂₅Ga₀.₂₅O₃", "is_an_ordered_model_of_an_alloy": true, "strains_along_the_cell_vectors_in_the_plane_percent": [1.57, 1.26], "principal_strains_in_the_plane_percent": [1.03, 1.67], "strain_along_the_growth_percent": -0.57, "mean_bonds_A": {"In–O": 2.14, "Al–O": 1.959, "Al–O in tetrahedra": 1.788, "Ga–O in tetrahedra": 1.832}, "electronic_permittivity_r2scan": 3.22, "share_of_exact_exchange": 0.311, "orbitals_of_the_edges_r2scan": {"valence": {"O 2p": 0.979, "Al 3p": 0.013}, "conduction": {"O 2s": 0.271, "O 2p": 0.119, "In 5s": 0.227, "Al 3s": 0.195, "Al 3p": 0.02, "Ga 4s": 0.154, "Ga 4p": 0.01}}, "gap_eV": {"r²SCAN": 3.729, "HSE06": 4.81, "dielectric-dependent hybrid": 6.175, "that hybrid with spin–orbit coupling": 6.176}, "structure_before_relaxing_A": {"symbols": ["O", "O", "O", "O", "O", "O", "O", "O", "O", "O", "O", "O", "In", "Al", "Al", "Al", "Al", "Al", "Ga", "Al"], "cell": [[5.809, 0.0, 0.0], [-2.925066, 11.899769, 0.0], [0.0, 0.0, 2.964996]], "positions": [[0.156354, 1.963462, 0.0], [2.764431, 2.05866, 0.0], [0.04208, 5.902285, 0.0], [2.841854, 5.997484, 0.0], [0.119503, 9.841109, 0.0], [2.72758, 9.936307, 0.0], [4.304387, 0.047599, 1.482498], [1.582036, 3.891225, 1.482498], [4.190113, 3.986423, 1.482498], [-1.306179, 7.913346, 1.482498], [1.301898, 8.008545, 1.482498], [-1.420453, 11.85217, 1.482498], [2.990452, 4.045922, 0.0], [-0.106518, 7.853848, 0.0], [1.356015, 1.903963, 1.482498], [1.527919, 9.995806, 1.482498], [4.354899, 1.070979, 0.0], [-1.470965, 10.82879, 0.0], [-0.008432, 4.878905, 1.482498], [2.892366, 7.020864, 1.482498]]}, "structure_after_relaxing_A": {"symbols": ["O", "O", "O", "O", "O", "O", "O", "O", "O", "O", "O", "O", "In", "Al", "Al", "Al", "Al", "Al", "Ga", "Al"], "cell": [[5.809, 0.0, 0.0], [-2.925066, 11.899769, 0.0], [0.0, 0.0, 2.971924]], "positions": [[0.13476, 1.704797, -0.0], [2.718305, 1.854453, 0.0], [0.120768, 6.057026, 0.0], [2.886098, 6.268058, 0.0], [0.092887, 9.857814, -0.0], [2.696955, 10.00738, 0.0], [4.272882, 0.004858, 1.485962], [1.425205, 3.748641, 1.485962], [4.359818, 3.965542, 1.485962], [-1.239926, 7.943781, 1.485962], [1.340936, 8.121024, 1.485962], [-1.448639, 11.724674, 1.485962], [2.936573, 4.087418, 0.0], [-0.048732, 7.940685, -0.0], [1.30665, 1.702441, 1.485962], [1.496488, 10.046925, 1.485962], [4.316348, 0.968575, 0.0], [-1.495926, 10.773087, 0.0], [0.032327, 4.988438, 1.485962], [2.935563, 7.232073, 1.485962]]}}], "superlattice": {"thicknesses_A": {"β-Al₁.₂₅In₀.₂₅Ga₀.₅O₃": 10.5, "β-Al₁.₅In₀.₂₅Ga₀.₂₅O₃": 10.4}, "atoms_held": [2, 5, 9, 12, 16, 19, 22, 25, 29, 32, 36, 39, 44, 47, 50, 53, 58, 61, 64, 67, 71, 74, 78, 81, 85, 88, 93, 96, 100, 103, 107, 110, 113, 116, 121, 124, 127, 130, 135, 138], "structure_before_relaxing_A": {"symbols": ["O", "O", "O", "O", "O", "O", "O", "O", "O", "O", "O", "O", "O", "O", "O", "O", "O", "O", "O", "O", "O", "O", "O", "O", "O", "O", "O", "O", "O", "O", "O", "O", "O", "O", "O", "O", "O", "O", "O", "O", "O", "O", "In", "In", "In", "In", "Al", "Al", "Al", "Al", "Al", "Al", "Al", "Al", "Al", "Al", "Al", "Al", "Al", "Al", "Al", "Al", "Al", "Ga", "Ga", "Ga", "Ga", "Ga", "Ga", "Ga", "O", "O", "O", "O", "O", "O", "O", "O", "O", "O", "O", "O", "O", "O", "O", "O", "O", "O", "O", "O", "O", "O", "O", "O", "O", "O", "O", "O", "O", "O", "O", "O", "O", "O", "O", "O", "O", "O", "O", "O", "O", "O", "In", "In", "In", "Al", "Al", "Al", "Al", "Al", "Al", "Al", "Al", "Al", "Al", "Al", "Al", "Al", "Al", "Al", "Al", "Al", "Al", "Ga", "Ga", "Ga", "Ga", "Al", "Al", "Al"], "cell": [[5.809, 0.0, 0.0], [-2.925066, 11.899769, 0.0], [0.0, 0.0, 20.85894]], "positions": [[0.133352, 1.700759, -0.0], [0.133352, 1.700759, 2.987773], [0.133352, 1.700759, 5.975546], [0.133352, 1.700759, 8.963319], [2.716427, 1.838043, 2.987773], [2.716427, 1.838043, 5.975546], [2.716427, 1.838043, 8.963319], [0.10988, 6.065597, -0.0], [0.10988, 6.065597, 2.987773], [0.10988, 6.065597, 5.975546], [0.10988, 6.065597, 8.963319], [2.877985, 6.17653, 2.987773], [2.877985, 6.17653, 5.975546], [2.877985, 6.17653, 8.963319], [0.094466, 9.885419, -0.0], [0.094466, 9.885419, 2.987773], [0.094466, 9.885419, 5.975546], [0.094466, 9.885419, 8.963319], [2.68972, 10.014821, 2.987773], [2.68972, 10.014821, 5.975546], [2.68972, 10.014821, 8.963319], [4.275379, 0.016334, 1.493887], [4.275379, 0.016334, 4.48166], [4.275379, 0.016334, 7.469433], [1.431247, 3.733743, 1.493887], [1.431247, 3.733743, 4.48166], [1.431247, 3.733743, 7.469433], [1.431247, 3.733743, 10.457206], [4.381359, 3.947038, 1.493887], [4.381359, 3.947038, 4.48166], [4.381359, 3.947038, 7.469433], [-1.205162, 7.995172, 1.493887], [-1.205162, 7.995172, 4.48166], [-1.205162, 7.995172, 7.469433], [-1.205162, 7.995172, 10.457206], [1.296515, 8.153105, 1.493887], [1.296515, 8.153105, 4.48166], [1.296515, 8.153105, 7.469433], [-1.458646, 11.726856, 1.493887], [-1.458646, 11.726856, 4.48166], [-1.458646, 11.726856, 7.469433], [-1.458646, 11.726856, 10.457206], [2.957136, 4.036182, -0.0], [2.957136, 4.036182, 2.987773], [2.957136, 4.036182, 5.975546], [2.957136, 4.036182, 8.963319], [-0.040671, 7.960462, 2.987773], [-0.040671, 7.960462, 5.975546], [-0.040671, 7.960462, 8.963319], [1.29331, 1.702451, 1.493887], [1.29331, 1.702451, 4.48166], [1.29331, 1.702451, 7.469433], [1.490793, 10.069649, 1.493887], [1.490793, 10.069649, 4.48166], [1.490793, 10.069649, 7.469433], [1.490793, 10.069649, 10.457206], [4.317387, 0.966297, -0.0], [4.317387, 0.966297, 2.987773], [4.317387, 0.966297, 5.975546], [4.317387, 0.966297, 8.963319], [-1.501552, 10.782545, 2.987773], [-1.501552, 10.782545, 5.975546], [-1.501552, 10.782545, 8.963319], [0.045787, 4.989192, 1.493887], [0.045787, 4.989192, 4.48166], [0.045787, 4.989192, 7.469433], [2.934628, 7.237497, 1.493887], [2.934628, 7.237497, 4.48166], [2.934628, 7.237497, 7.469433], [2.934628, 7.237497, 10.457206], [0.13476, 1.704797, 11.943168], [0.13476, 1.704797, 14.915091], [0.13476, 1.704797, 17.887015], [2.718305, 1.854453, 11.943168], [2.718305, 1.854453, 14.915091], [2.718305, 1.854453, 17.887015], [2.718305, 1.854453, 0.0], [0.120768, 6.057026, 11.943168], [0.120768, 6.057026, 14.915091], [0.120768, 6.057026, 17.887015], [2.886098, 6.268058, 11.943168], [2.886098, 6.268058, 14.915091], [2.886098, 6.268058, 17.887015], [2.886098, 6.268058, 0.0], [0.092887, 9.857814, 11.943168], [0.092887, 9.857814, 14.915091], [0.092887, 9.857814, 17.887015], [2.696955, 10.00738, 11.943168], [2.696955, 10.00738, 14.915091], [2.696955, 10.00738, 17.887015], [2.696955, 10.00738, 0.0], [4.272882, 0.004858, 10.457205], [4.272882, 0.004858, 13.429129], [4.272882, 0.004858, 16.401054], [4.272882, 0.004858, 19.372977], [1.425205, 3.748641, 13.429129], [1.425205, 3.748641, 16.401054], [1.425205, 3.748641, 19.372977], [4.359818, 3.965542, 10.457205], [4.359818, 3.965542, 13.429129], [4.359818, 3.965542, 16.401054], [4.359818, 3.965542, 19.372977], [-1.239926, 7.943781, 13.429129], [-1.239926, 7.943781, 16.401054], [-1.239926, 7.943781, 19.372977], [1.340936, 8.121024, 10.457205], [1.340936, 8.121024, 13.429129], [1.340936, 8.121024, 16.401054], [1.340936, 8.121024, 19.372977], [-1.448639, 11.724674, 13.429129], [-1.448639, 11.724674, 16.401054], [-1.448639, 11.724674, 19.372977], [2.936573, 4.087418, 11.943168], [2.936573, 4.087418, 14.915091], [2.936573, 4.087418, 17.887015], [-0.048732, 7.940685, 11.943168], [-0.048732, 7.940685, 14.915091], [-0.048732, 7.940685, 17.887015], [-0.048732, 7.940685, 0.0], [1.30665, 1.702441, 10.457205], [1.30665, 1.702441, 13.429129], [1.30665, 1.702441, 16.401054], [1.30665, 1.702441, 19.372977], [1.496488, 10.046925, 13.429129], [1.496488, 10.046925, 16.401054], [1.496488, 10.046925, 19.372977], [4.316348, 0.968575, 11.943168], [4.316348, 0.968575, 14.915091], [4.316348, 0.968575, 17.887015], [-1.495926, 10.773087, 11.943168], [-1.495926, 10.773087, 14.915091], [-1.495926, 10.773087, 17.887015], [-1.495926, 10.773087, 0.0], [0.032327, 4.988438, 10.457205], [0.032327, 4.988438, 13.429129], [0.032327, 4.988438, 16.401054], [0.032327, 4.988438, 19.372977], [2.935563, 7.232073, 13.429129], [2.935563, 7.232073, 16.401054], [2.935563, 7.232073, 19.372977]]}, "structure_after_relaxing_A": {"symbols": ["O", "O", "O", "O", "O", "O", "O", "O", "O", "O", "O", "O", "O", "O", "O", "O", "O", "O", "O", "O", "O", "O", "O", "O", "O", "O", "O", "O", "O", "O", "O", "O", "O", "O", "O", "O", "O", "O", "O", "O", "O", "O", "In", "In", "In", "In", "Al", "Al", "Al", "Al", "Al", "Al", "Al", "Al", "Al", "Al", "Al", "Al", "Al", "Al", "Al", "Al", "Al", "Ga", "Ga", "Ga", "Ga", "Ga", "Ga", "Ga", "O", "O", "O", "O", "O", "O", "O", "O", "O", "O", "O", "O", "O", "O", "O", "O", "O", "O", "O", "O", "O", "O", "O", "O", "O", "O", "O", "O", "O", "O", "O", "O", "O", "O", "O", "O", "O", "O", "O", "O", "O", "O", "In", "In", "In", "Al", "Al", "Al", "Al", "Al", "Al", "Al", "Al", "Al", "Al", "Al", "Al", "Al", "Al", "Al", "Al", "Al", "Al", "Ga", "Ga", "Ga", "Ga", "Al", "Al", "Al"], "cell": [[5.809, 0.0, 0.0], [-2.925066, 11.899769, 0.0], [0.0, 0.0, 20.85894]], "positions": [[0.135639, 1.703423, 0.006161], [0.13397, 1.70194, 2.986974], [0.133352, 1.700759, 5.975546], [0.134994, 1.702281, 8.960993], [2.717501, 1.840502, 2.988248], [2.716427, 1.838043, 5.975546], [2.718576, 1.839064, 8.960013], [0.116994, 6.061474, 0.016482], [0.110825, 6.068038, 2.995398], [0.10988, 6.065597, 5.975546], [0.111493, 6.064906, 8.951397], [2.87834, 6.180311, 2.975799], [2.877985, 6.17653, 5.975546], [2.878742, 6.174017, 8.9785], [0.093859, 9.871403, -0.007472], [0.093756, 9.883371, 2.987286], [0.094466, 9.885419, 5.975546], [0.095068, 9.883098, 8.959153], [2.689642, 10.015695, 2.991405], [2.68972, 10.014821, 5.975546], [2.691104, 10.015232, 8.956351], [4.274019, 0.012737, 1.495101], [4.275379, 0.016334, 4.48166], [4.275571, 0.015971, 7.467817], [1.430095, 3.740706, 1.499018], [1.431247, 3.733743, 4.48166], [1.430609, 3.732137, 7.46534], [1.4307, 3.738154, 10.448596], [4.374184, 3.960067, 1.49379], [4.381359, 3.947038, 4.48166], [4.383199, 3.94345, 7.466481], [-1.204761, 7.988362, 1.492418], [-1.205162, 7.995172, 4.48166], [-1.206879, 7.991984, 7.468673], [-1.202708, 7.986785, 10.452629], [1.296432, 8.149841, 1.497738], [1.296515, 8.153105, 4.48166], [1.297085, 8.150636, 7.467377], [-1.453756, 11.725282, 1.497172], [-1.458646, 11.726856, 4.48166], [-1.45738, 11.727742, 7.467265], [-1.452726, 11.725632, 10.450274], [2.94755, 4.061031, 0.008091], [2.955308, 4.039986, 2.992432], [2.957136, 4.036182, 5.975546], [2.956731, 4.035173, 8.956221], [-0.041225, 7.960934, 2.984592], [-0.040671, 7.960462, 5.975546], [-0.040928, 7.95847, 8.961697], [1.299475, 1.70095, 1.49533], [1.29331, 1.702451, 4.48166], [1.294191, 1.701264, 7.467469], [1.494419, 10.064071, 1.498735], [1.490793, 10.069649, 4.48166], [1.49127, 10.06849, 7.466149], [1.493754, 10.0649, 10.447777], [4.318434, 0.966771, 0.003623], [4.317764, 0.965085, 2.987484], [4.317387, 0.966297, 5.975546], [4.319563, 0.965746, 8.960745], [-1.501635, 10.780536, 2.990079], [-1.501552, 10.782545, 5.975546], [-1.500087, 10.780494, 8.958182], [0.043612, 4.99129, 1.508115], [0.045787, 4.989192, 4.48166], [0.046056, 4.986943, 7.462602], [2.933578, 7.231254, 1.468655], [2.934628, 7.237497, 4.48166], [2.933549, 7.231246, 7.478107], [2.934673, 7.234722, 10.478841], [0.135528, 1.702769, 11.940525], [0.13476, 1.704797, 14.915091], [0.135325, 1.703353, 17.886865], [2.718415, 1.847624, 11.939273], [2.718305, 1.854453, 14.915091], [2.717908, 1.853834, 17.88874], [2.718945, 1.847124, 0.00718], [0.118172, 6.06058, 11.930079], [0.120768, 6.057026, 14.915091], [0.120448, 6.055409, 17.893408], [2.884953, 6.219837, 12.01436], [2.886098, 6.268058, 14.915091], [2.886096, 6.264941, 17.873867], [2.88287, 6.219677, -0.070917], [0.09526, 9.872231, 11.951756], [0.092887, 9.857814, 14.915091], [0.092863, 9.858154, 17.886807], [2.695342, 10.009092, 11.935405], [2.696955, 10.00738, 14.915091], [2.696779, 10.006176, 17.890024], [2.693592, 10.012082, 0.011113], [4.274833, 0.012582, 10.45208], [4.274684, 0.007609, 13.428585], [4.272882, 0.004858, 16.401054], [4.274482, 0.008352, 19.374304], [1.425881, 3.744057, 13.427109], [1.425205, 3.748641, 16.401054], [1.426627, 3.743219, 19.378228], [4.375078, 3.954521, 10.455323], [4.367734, 3.956521, 13.434013], [4.359818, 3.965542, 16.401054], [4.368385, 3.956069, 19.372396], [-1.239606, 7.950696, 13.42858], [-1.239926, 7.943781, 16.401054], [-1.240783, 7.948218, 19.3727], [1.297283, 8.149961, 10.447926], [1.341506, 8.124994, 13.424196], [1.340936, 8.121024, 16.401054], [1.342462, 8.123583, 19.377398], [-1.452319, 11.725534, 13.428906], [-1.448639, 11.724674, 16.401054], [-1.452488, 11.725399, 19.376285], [2.947369, 4.06233, 11.939593], [2.936573, 4.087418, 14.915091], [2.938694, 4.084699, 17.891742], [-0.042871, 7.95071, 11.952149], [-0.048732, 7.940685, 14.915091], [-0.048719, 7.941455, 17.885017], [-0.044001, 7.951273, -0.007581], [1.299521, 1.701335, 10.453289], [1.302958, 1.703719, 13.430735], [1.30665, 1.702441, 16.401054], [1.302964, 1.702319, 19.373502], [1.494286, 10.05307, 13.42568], [1.496488, 10.046925, 16.401054], [1.495726, 10.052936, 19.377783], [4.318106, 0.968944, 11.942216], [4.316348, 0.968575, 14.915091], [4.316301, 0.969584, 17.886907], [-1.497482, 10.777631, 11.939461], [-1.495926, 10.773087, 14.915091], [-1.496192, 10.774642, 17.889142], [-1.497869, 10.776784, 0.007257], [0.04359, 4.988285, 10.439071], [0.035314, 4.989202, 13.41993], [0.032327, 4.988438, 16.401054], [0.036445, 4.988532, 19.386397], [2.936586, 7.239651, 13.448681], [2.935563, 7.232073, 16.401054], [2.936218, 7.234552, 19.348332]]}}, "run_times": ["r²SCAN relaxation of a strained layer in the DFT code, 2 runs (20 atoms): 37 to 49 s each on 16 vCPUs (AMD EPYC, Intel Xeon).", "r²SCAN bands and permittivity of a strained layer in the DFT code, 2 runs (20 atoms): 80 to 96 s each on 16 vCPUs (AMD EPYC).", "r²SCAN, HSE06, dielectric-dependent hybrid and spin–orbit levels of a strained layer in the DFT code, 2 runs (20 atoms): 96 to 104 s each on 16 vCPUs (AMD EPYC, Intel Xeon).", "r²SCAN relaxation of the superlattice (140 atoms): 258 s on 16 vCPUs (Intel Xeon)."]}